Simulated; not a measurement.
{"formula": "GdRh3B", "space_group": "Pm-3m", "property": "electric field gradients and quadrupole couplings", "method": {"name": "r²SCAN", "program": "dft", "known_error": "In our tests on 74 crystals, none a known magnet or with a U, 83 quadrupole couplings lay typically 10% from the measured ones, but small ones can be far off, and in four salts with nearly degenerate d orbitals Fe's Mössbauer splittings were mostly 1.6 to 3 times too large."}, "notes": ["The gradients are for atoms at rest. Vzz is the tensor's principal value of largest size.", "Spin–orbit coupling is left out, which can move the gradients at and beside Gd. In our tests it moved some heavy elements' by next to nothing, and Bi's in Bi₂Se₃ by over half.", "The gradients are those of the magnetic state, whose order, uneven filling of the orbitals or slight distortion can give a site a gradient or an asymmetry that the structure's symmetry forbids. Where it makes a site's atoms differ, the largest is given.", "The remaining notes are on the crystal's structure and ground state.", "r²SCAN can choose the wrong magnetic order in a metal."], "structure": {"cell": {"a": 4.193}, "sites": [["Gd", "1a", 0, 0, 0], ["Rh", "3c", 0, 0.5, 0.5], ["B", "1b", 0.5, 0.5, 0.5]], "relaxed_in": "r²SCAN", "starting_structure": "a measured one from the Crystallography Open Database"}, "values": {"sites": {"Gd": {"Vzz_1e21_V_per_m2": 0.0}, "Rh": {"Vzz_1e21_V_per_m2": -4.35, "asymmetry": 0.0, "Vzz_axis": "along ⟨100⟩ (towards a neighbouring B)"}, "B": {"Vzz_1e21_V_per_m2": 0.0}}}, "ground_state": {"method": "r²SCAN", "program": "dft", "energy_above_hull_meV_per_atom": 0, "magnetic_order": "ferromagnetic"}, "notes_on_the_results": {"notes": ["Among the atoms of Rh, Vzz lies along 3 different directions.", "By Löwdin's projections, Rh's d orbitals hold 8.28 electrons, and dxy + dx²−y² − (dxz + dyz)/2 − dz² is +0.36, with z along the axis of Vzz. These counts move charge from anions to cations, so they compare only between sites with like neighbours, and to about 0.03 electron. A positive imbalance makes Vzz more positive, but uneven p orbitals, which aren't counted, often outweigh it."]}, "run_times": {"this_property": ["r²SCAN single point with electric field gradients, 2 runs (5 atoms, spin-polarised): 31 s (2,916 k-points) and 49 s (5,488 k-points) on 4 vCPUs (AMD EPYC).", "r²SCAN single point (5 atoms, 1,458 k-points, spin-polarised): 21 s on 4 vCPUs (AMD EPYC).", "Together these used 6.7 vCPU-minutes."]}}